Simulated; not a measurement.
{"formula": "InSe3", "space_group": "P1", "property": "band gap", "method": {"name": "HSE06, without phonons or spin–orbit coupling, but for the values that name the coupling", "program": "dft"}, "notes": ["HSE06's band edges were sought on its k-mesh, at points where the ground state's bands lie at or near their edges, and where its own levels pointed to a narrower gap. So a place that symmetry doesn't fix is usually taken from those bands, and is only rough.", "Coordinates of k are in the reciprocal axes of the conventional cell."], "structure": {"cell": {"a": 3.958, "b": 7.091, "c": 8.586, "alpha": 71.81, "beta": 88.46, "gamma": 80.68}, "sites": [["In", "1a", 0, 0, 0], ["In", "1a", 0.4626, 0.276, 0.6024], ["Se", "1a", 0.033, 0.3248, 0.2339], ["Se", "1a", 0.3261, 0.5425, 0.3147], ["Se", "1a", 0.4531, 0.0375, 0.2218], ["Se", "1a", 0.5684, 0.7863, 0.912], ["Se", "1a", 0.5727, 0.9018, 0.621], ["Se", "1a", 0.9267, 0.3548, 0.7749]], "relaxed_in": "r²SCAN+rVV10", "starting_structure": "a calculated one from the Alexandria database"}, "values": {"band_gap_eV": 0.95, "gap_type": "indirect, but nearly direct", "valence_top_at": "zone-boundary point k = (0, 0, 0.5)", "conduction_bottom_at": "zone-boundary point k = (0, 0.5, 0.5)", "least_direct_gap_eV": 0.98, "least_direct_gap_at": "near k = (−0.01, 0.21, 0.4)", "band_gap_with_spin_orbit_eV": 0.93}, "ground_state": {"method": "r²SCAN+rVV10", "program": "dft", "energy_above_hull_meV_per_atom": 84, "band_gap_eV": 0.45, "magnetic_order": "none"}, "notes_on_the_results": {"notes": ["The gap with spin–orbit coupling is HSE06's, less the 0.02 eV that the coupling takes from the gap in r²SCAN on this structure.", "The remaining notes are on the crystal's structure and ground state.", "Another structure of this formula, one from Alexandria in space group P1 too but with its atoms arranged differently, lies 22 meV per atom below the crystal."], "on_the_method": {"known_error": "In our tests on 27 semiconductors to which it gave under 1 eV, HSE06 missed the measured gap by 0.2 eV on average."}}, "run_times": {"this_property": ["HSE06 single point with band energies (8 atoms, 84 k-points, bands at 7 k-points): 67 s on 16 vCPUs (AMD EPYC).", "r²SCAN single point (8 atoms, 48 k-points): 18 s on 4 vCPUs (AMD EPYC).", "r²SCAN single point (8 atoms, 192 k-points): 18 s on 16 vCPUs (AMD EPYC).", "r²SCAN single point with band energies, 2 runs (8 atoms, 112 k-points): 14 s (bands at 61 k-points) and 24 s (bands at 330 k-points) on 16 vCPUs (AMD EPYC).", "r²SCAN single point with band energies (8 atoms, 112 k-points, bands at 30 k-points): 25 s on 4 vCPUs (AMD EPYC).", "r²SCAN+SOC single point with band energies (8 atoms, 84 k-points, with a search for the band edges over many further k-points): 61 s on 16 vCPUs (AMD EPYC).", "Together these used 52 vCPU-minutes.", "Of these, the runs added for a study of the band edges with spin–orbit coupling (methods run: r²SCAN, r²SCAN+SOC) used 34 vCPU-minutes.", "A calculation may also rest on runs that weren't added for it."]}}